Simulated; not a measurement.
{"formula": "Pd3PtIn", "space_group": "P-1", "property": "Bader charges", "method": {"name": "r²SCAN, with Bader's analysis of the density", "program": "our DFT code", "known_error": "In our tests on over 100 crystals, our DFT code's and VASP's mean charges of an element differed by 0.01 e in the median, and by about 0.3 e at most, in perchlorates, where our DFT code's match a calculation with all the electrons."}, "notes": ["A Bader charge is not an oxidation state: in a salt it's usually smaller, and in an alloy it also counts how the atoms share the space.", "Our own script averages the atoms' charges, and gives any maximum of the density on a bond between two like atoms of a non-metal or metalloid to those atoms.", "Electrons between the atoms, as in an electride, count as an atom's unless the density has a maximum there.", "The values leave out spin–orbit coupling."], "values": {"mean_charges_e": {"Pd": -0.17, "Pt": -0.42, "In": 0.92}, "mean_basin_volumes_Å3": {"Pd": 15.7, "Pt": 17.8, "In": 14.1}}, "structure": {"cell": {"a": 4.848, "b": 4.881, "c": 7.452, "alpha": 71.35, "beta": 71.72, "gamma": 80.25}, "sites": [["Pd", "2i", 0.2476, 0.3491, 0.0493], ["Pd", "2i", 0.2499, 0.5547, 0.6504], ["Pd", "2i", 0.2517, 0.9495, 0.8485], ["Pt", "2i", 0.2535, 0.1447, 0.4507], ["In", "2i", 0.2497, 0.7473, 0.2473]], "relaxed_in": "r²SCAN", "starting_structure": "a calculated one from the Alexandria database"}, "ground_state": {"method": "r²SCAN", "program": "our DFT code", "energy_above_hull_meV_per_atom": 15, "magnetic_order": "none"}, "run_times": {"this_property": ["Our DFT code, r²SCAN single point with Bader charges (10 atoms, 600 k-points): 31 s on 16 vCPUs (AMD EPYC)."]}}